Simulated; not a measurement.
{"fragment": "H2", "formula": "H2", "covered_by": "Cl*, 8 in the cell, or 6.9 a nm²", "face": "NiSi(111)", "about": "Part of a network of reactions for the thermal atomic layer deposition of NiSi on itself. The slab was cut from the crystal at rev-vdW-DF2's lattice (a = 5.156, b = 3.364, c = 5.600 Å), and is 8.2 Å thick, with its lowest 57% of atoms held and Ni and Si outermost. In rev-vdW-DF2 it had the lowest surface energy, by only 1 to 3%, of 39 endings of 9 low-index faces that aren't polar, each in its smallest cell, at chemical potentials midway between those of the film's equilibria with its two neighbouring solids. In rev-vdW-DF2's tests of this slab with Cl, CO and an adatom, a finer k-mesh than the energies' moved an energy of adsorption by up to 0.01 eV (0.8%), a wider cell (where the site was the same) by 0.009 eV (0.7%), and more held layers by 0.03 eV (2.3%), where the percentages are of those energies' mean size.", "method": "Plane-wave PAW DFT in our DFT code. rev-vdW-DF2 made the structures and vibrations, from starts that learned potentials proposed, and r²SCAN+rVV10, optB88-vdW and RPBE are single points on those structures. optB88-vdW is close kin to rev-vdW-DF2, so their agreement shows little. RPBE has no dispersion, so it binds large fragments too weakly, to the slab and to each other. A star marks what is adsorbed. Energies are electronic, with no zero-point energy unless they say so. PET-MAD ran with D3 dispersion. The slab is Ni42Si48, with its lowest 51 atoms held, in a cell of 1.16 nm² by 25 Å, with a dipole correction. Its k-mesh is 2×2 shifted for structures and 3×3 shifted for energies, which are extrapolated from a Gaussian smearing of 0.2 eV. Each energy had a search for lower electronic states. rev-vdW-DF2's also tested for a magnet, and the other methods have spin only where it found one. In a bond or a structure the slab's atoms are marked (s) and the layer's (l), and z is from the slab's highest atom under the layer alone. Atoms count as bonded within 1.22 times the sum of their covalent radii plus 0.1 Å, and hollows of different stacking aren't told apart. Wavenumbers are with the slab held still, so by the reduced mass the stretch of a bond to one of its atoms is too low, by up to about half where that atom is much the lighter. The layer is held still too, so the stretch of a heavy atom's bond to one of its light atoms can be several times too low. The layer's copies are spectators, and whatever the equation names is added to them. Every structure has that same count, which stay whole on the slab but are arranged anew, and its energy is taken against the layer alone, as its own search arranged it, which needn't be the lowest way. What is added can squeeze the spectators into the rest of a small cell, which can cost more than on a wide face at this coverage. Only a metal atom that is added, bare or in a complex, may bond to spectators, and not if one of its ligands is their like. Any other bond to one counts as another species, and so as another step. Whether such a layer would form, or last at a process's temperature, isn't tested here.", "the_layer_alone_in_rev-vdW-DF2": {"copies_by_their_bonds": {"Cl to 1 Si": 6, "Cl to 1 Ni and 1 Si": 2}}, "known_errors": ["Against 9 binding energies of H, O and small molecules on Ru, Rh and Ir, derived from measurements, the mean absolute error was 0.33 eV (29% of the mean size) in rev-vdW-DF2, 0.49 (43%) in r²SCAN+rVV10, 0.33 (29%) in optB88-vdW and 0.29 (25%) in RPBE. In rev-vdW-DF2, all of them were too strong. RPBE's error is mostly that of NH₃ and two alkanes, which it binds too weakly or not at all. In rev-vdW-DF2, 7 differences between them of over 0.2 eV (0.61 on average) were 25% off, and 100% had the right sign. So rev-vdW-DF2 missed our pass mark (0.2 eV and 25%, with differences under 50% off and 85% right in sign). Trends between faces are barely tested. No measured case had a halogen, a precursor or a large ligand, or was on Mo or a compound.", "That check is of clean faces. Among spectators only two values were checked, water's binding among O on Ru and CO's barrier to burning among O on Rh (with 0.44 of a layer, against the measured 0.5), and the mean absolute error was 0.18 eV (20% of the mean size) in rev-vdW-DF2, 0.33 (37%) in r²SCAN+rVV10, 0.18 (21%) in optB88-vdW and 0.27 (30%) in RPBE. These are too few for a pass.", "A lower arrangement may exist. A fragment that is no step's reactant has seldom had such a start.", "Of 161 random states and tops on covered faces, a search twice as long from another seed found one lower by over 0.1 eV for 29 (18%), by 1.12 eV at most, and only a higher one for 25. It found one for 1 of the 2 that had none.", "In 14 random cases with no spin in the narrower cells, VASP's r²SCAN+rVV10 gave the saddles' heights over their two ends within 0.008 eV of this program's on average (1.0% of their mean size), and 0.04 eV at worst."], "search": "The learned potential PET-MAD relaxed 56 starts, and then 32 changes to the lowest. The starts brought the free molecule down onto the layer or into a hole in it, or took its poses from the clean face, so a lower form may lie behind a barrier. Some were set aside, as it left the surface (2 starts). Another learned potential relaxed the lowest again. DFT relaxed 5 of the proposed structures.", "reaction": "H2(g) → H2*", "its_energy_eV": {"covered": {"rev-vdW-DF2": -0.08, "r²SCAN+rVV10": -0.07, "optB88-vdW": -0.1, "RPBE": 0.02, "range": "0.12 eV, of values near zero (0.03 eV without RPBE)", "signs": "too near zero to tell"}, "clean": {"rev-vdW-DF2": -0.07, "r²SCAN+rVV10": -0.06, "optB88-vdW": -0.08, "RPBE": 0.02}}, "rise_from_the_clean_face_eV": {"rev-vdW-DF2": -0.01, "r²SCAN+rVV10": -0.01, "optB88-vdW": -0.02, "RPBE": 0.01, "range": "0.03 eV, of values near zero (0.01 eV without RPBE)", "signs": "too near zero to tell"}, "in_rev-vdW-DF2": {"bonded": "it lies clear of the slab", "bonded_on_the_clean_face": "no bond to the slab", "bonds_to_the_slab_Å": "none, and the nearest contact is 3.68 Å", "own_bonds_Å": {"H1–H2": 0.75}, "bader_charge_e": -0.01, "bader_charges_e": {"H1": -0.01, "H2": -0.0}, "work_function_eV": {"the_layer_alone": 5.57, "with_it": 5.57}, "wavenumbers_cm-1": "31 115 138 141 170 4274", "to_the_nearest_spectators_Å": ["H2–Cl(l) 3.31", "H1–Cl(l) 3.37", "H1–Cl(l) 3.45"], "structure_Å": "H1 0.00 0.00 3.23; H2 -0.75 0.02 3.18; Cl(l) -3.83 0.27 1.98; Cl(l) 3.15 0.11 2.04; Cl(l) 1.37 -2.84 1.83"}, "run_times": ["a search for a fragment's layers with the learned potential PET-MAD (106 atoms): 2,197 s on 16 vCPUs (AMD EPYC).", "anneals by molecular dynamics, and relaxations with a learned potential, and not DFT (98 atoms): 112 s on one shared H100.", "relaxations with a learned potential, and not DFT, 2 runs (98 to 100 atoms): 1 to 5 s each on one shared H100.", "rev-vdW-DF2 relaxation of a slab in our DFT code, 9 runs (98 to 100 atoms): 70 to 449 s each on 16 vCPUs (AMD EPYC, Intel Xeon).", "rev-vdW-DF2 single point on a slab in our DFT code, with a search for lower electronic states, 3 runs (98 to 100 atoms): 60 to 565 s each on 16 vCPUs (AMD EPYC, Intel Xeon).", "a search for a fragment's poses with the learned potential PET-MAD (92 atoms): 109 s on 16 vCPUs (AMD EPYC).", "a search for a fragment's poses among spectators with the learned potential PET-MAD (100 atoms): 299 s on 16 vCPUs (AMD EPYC).", "r²SCAN+rVV10 single point on a slab in our DFT code, with a search for lower electronic states, 2 runs (98 to 100 atoms): 173 to 278 s each on 16 vCPUs (AMD EPYC).", "optB88-vdW single point on a slab in our DFT code, with a search for lower electronic states, 2 runs (98 to 100 atoms): 61 to 86 s each on 16 vCPUs (AMD EPYC).", "RPBE single point on a slab in our DFT code, with a search for lower electronic states, 2 runs (98 to 100 atoms): 53 to 143 s each on 16 vCPUs (AMD EPYC, Intel Xeon).", "rev-vdW-DF2 force constants of an adsorbate by finite differences in our DFT code (100 atoms): 201 s on 16 vCPUs (AMD EPYC)."]}